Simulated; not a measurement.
{"formula": "C26H24CuN6O6", "space_group": "P-1", "property": "relaxed structure and formation energy", "method": {"name": "r²SCAN+rVV10", "program": "dft", "known_error": "On molecular and organic crystals with hydrogen in our tests, none with a Hubbard U, it put 14 formation energies 0.1 eV per atom below their measured enthalpies, and made volumes 5% too small, on average. Its competing phases and elements may have used any of our builds. Put on one zero, their energies agreed within 0.13 meV per atom in nine of ten, but about one magnetic run in fifty ended in another state."}, "notes": ["The hull is built from a list of measured and predicted phases of these elements, in the same method. Most of those were relaxed by a learned potential and then loosely by DFT, which in a few left the potential's cell as it was.", "In our tests the cohesive energies of 22 transition metals missed by 0.4 eV per atom on average, and a compound carries its elements' errors in proportion.", "The formation energy leaves out zero-point energy, which matters with so much hydrogen, and in our tests those of compounds rich in N–H bonds lay 0.06 to 0.19 eV per atom below their measured enthalpies.", "The cohesive energy is relative to free atoms, and not to free molecules.", "An organic compound can lie far above the hull and still keep, since its bonds change only over high barriers.", "The groups are judged by their atoms' distances, and leave out bonds to metals.", "A label such as N1 counts that element's sites, in the structure's order.", "The formation energy is relative to N₂ molecules, H₂ molecules, fcc Cu, graphite and O₂ molecules.", "Our list of phases has no other structure of this formula, so none was compared.", "r²SCAN binds monovalent Cu in oxides too weakly against divalent Cu and the metal, by about 0.1 eV for each Cu atom in our test against measurement. So it makes Cu₂O unstable against CuO and Cu, though the real one is stable.", "Without a U, the gap in r²SCAN+rVV10 of a compound with moments on an open d shell can be several times too narrow.", "r²SCAN+rVV10 can choose the wrong magnetic order, or give one to a crystal that really has none."], "caution": "Some of these results are doubtful; see the notes after them.", "values": {"formation_energy_eV_per_atom": -0.213, "energy_above_hull_meV_per_atom": 203, "cohesive_energy_eV_per_atom": 5.08, "band_gap_eV": 1.82, "gap_is_direct": false, "least_direct_gap_eV": 2.17, "density_g_per_cm3": 1.61, "volume_Å3_per_atom": 9.52, "magnetic_order": "ferromagnetic", "kind_of_order_is_decided_in_this_method": false, "net_moment_μB_per_formula_unit": 1.0, "covalent_groups_of_non_metals_per_formula_unit": {"C11H9N3O": 2, "C2H3O2": 2}, "dimensions_of_bonding": 0, "is_polar": false, "nearest_neighbours_Å": {"N–H": 1.03, "H–C": 1.08, "C–O": 1.23, "N–C": 1.33, "C–C": 1.37, "N–Cu": 1.96}, "neighbours": {"N1": "2 C at 1.34 Å (118° apart) and 1 Cu at 1.96 Å", "N2": "2 C at 1.33 and 1.34 Å (117° apart)", "N3": "1 H at 1.03 Å and 2 C at 1.37 and 1.39 Å (C–N–C 126°)", "H1, H2, H3, H4, H5, H6, H7, H8, H9, H10 and H12": "1 C at 1.08 to 1.10 Å", "H11": "1 N at 1.03 Å, facing 1 O at 1.81 Å (N–H···O 159°)", "Cu": "2 N at 1.96 Å and 4 O (2 at 2.01 and 2 at 2.49 Å)", "C1, C6, C8 and C13": "1 H at 1.08 to 1.09 Å, 1 N at 1.33 to 1.34 Å and 1 C at 1.37 to 1.40 Å (N–C–C 123 to 124°)", "C2": "2 O at 1.26 and 1.27 Å (122° apart) and 1 C at 1.50 Å", "C3": "3 H (2 at 1.09 and 1 at 1.10 Å) and 1 C at 1.50 Å", "C4, C5, C7 and C11": "1 H at 1.08 to 1.09 Å and 2 C at 1.37 to 1.40 Å (C–C–C 118 to 119°)", "C9": "1 N at 1.39 Å and 2 C at 1.40 Å", "C10": "1 O at 1.23 Å, 1 N at 1.37 Å and 1 C at 1.49 Å", "C12": "3 C (2 at 1.40 and 1 at 1.49 Å)", "O1": "1 C at 1.27 Å and 1 Cu at 2.01 Å (C–O–Cu 101°)", "O2": "1 C at 1.26 Å and 1 Cu at 2.49 Å (C–O–Cu 79°)", "O3": "1 C at 1.23 Å"}, "shortest_distances_of_other_pairs_Å": {"Cu–C": 2.57}, "lowest_mixture_of_other_formulas": [{"formula": "C", "share_of_atoms": 0.389}, {"formula": "NH3·H2O", "space_group": "Pbca", "share_of_atoms": 0.333, "formation_energy_eV_per_atom": -0.675}, {"formula": "NH4CH2O2N", "space_group": "Ibam", "share_of_atoms": 0.262, "formation_energy_eV_per_atom": -0.731, "structure_is_from": "the Materials Project"}, {"formula": "Cu", "share_of_atoms": 0.016}], "energy_above_that_mixture_meV_per_atom": 203}, "structure": {"cell": {"a": 7.943, "b": 8.238, "c": 9.954, "alpha": 77.03, "beta": 71.19, "gamma": 82.76}, "sites": [["N", "2i", 0.1544, 0.0437, 0.1047], ["N", "2i", 0.4101, 0.6429, 0.2849], ["N", "2i", 0.4565, 0.1958, 0.3234], ["H", "2i", 0.0251, 0.0455, 0.6975], ["H", "2i", 0.0282, 0.643, 0.5596], ["H", "2i", 0.0828, 0.4458, 0.13], ["H", "2i", 0.14, 0.0424, 0.4453], ["H", "2i", 0.1518, 0.5949, 0.3093], ["H", "2i", 0.2278, 0.4593, 0.9483], ["H", "2i", 0.2268, 0.7325, 0.6751], ["H", "2i", 0.3026, 0.5108, 0.0809], ["H", "2i", 0.3499, 0.1363, 0.9178], ["H", "2i", 0.3433, 0.2996, 0.7144], ["H", "2i", 0.4193, 0.7721, 0.7443], ["H", "2i", 0.4657, 0.7766, 0.9572], ["Cu", "1a", 0, 0, 0], ["C", "2i", 0.0983, 0.0172, 0.2497], ["C", "2i", 0.1275, 0.6965, 0.0053], ["C", "2i", 0.1861, 0.5161, 0.0436], ["C", "2i", 0.1689, 0.6556, 0.5033], ["C", "2i", 0.1905, 0.0654, 0.3291], ["C", "2i", 0.2386, 0.6277, 0.3628], ["C", "2i", 0.2802, 0.7065, 0.5665], ["C", "2i", 0.3085, 0.1164, 0.0347], ["C", "2i", 0.3514, 0.1426, 0.2562], ["C", "2i", 0.4045, 0.2162, 0.4643], ["C", "2i", 0.4107, 0.1657, 0.105], ["C", "2i", 0.4589, 0.7259, 0.4863], ["C", "2i", 0.4834, 0.31, 0.6529], ["O", "2i", 0.0005, 0.2413, 0.9024], ["O", "2i", 0.2097, 0.7828, 0.8859], ["O", "2i", 0.2542, 0.1899, 0.5472]], "relaxed_in": "r²SCAN+rVV10", "before_relaxation": {"source": "a measured one from the Crystallography Open Database", "space_group": "P-1", "cell": {"a": 8.058, "b": 8.357, "c": 10.194, "alpha": 79.29, "beta": 69.72, "gamma": 82.95}, "sites": [["N", "2i", 0.1531, 0.0469, 0.1026], ["N", "2i", 0.4281, 0.6438, 0.2909], ["N", "2i", 0.4515, 0.1923, 0.3207], ["H", "2i", 0.004, 0.042, 0.709], ["H", "2i", 0.06, 0.646, 0.558], ["H", "2i", 0.092, 0.47, 0.123], ["H", "2i", 0.152, 0.031, 0.419], ["H", "2i", 0.19, 0.592, 0.325], ["H", "2i", 0.222, 0.476, 0.965], ["H", "2i", 0.24, 0.737, 0.663], ["H", "2i", 0.281, 0.522, 0.075], ["H", "2i", 0.339, 0.15, 0.935], ["H", "2i", 0.347, 0.294, 0.706], ["H", "2i", 0.447, 0.783, 0.737], ["H", "2i", 0.494, 0.771, 0.949], ["Cu", "1a", 0, 0, 0], ["C", "2i", 0.1019, 0.0136, 0.2439], ["C", "2i", 0.1266, 0.7028, 0.0072], ["C", "2i", 0.1828, 0.5269, 0.0454], ["C", "2i", 0.1848, 0.6556, 0.508], ["C", "2i", 0.1926, 0.0586, 0.3234], ["C", "2i", 0.2579, 0.6259, 0.3697], ["C", "2i", 0.2915, 0.7103, 0.5697], ["C", "2i", 0.3035, 0.124, 0.0354], ["C", "2i", 0.3477, 0.1405, 0.253], ["C", "2i", 0.3987, 0.2074, 0.4608], ["C", "2i", 0.4038, 0.1709, 0.1054], ["C", "2i", 0.4686, 0.7318, 0.4898], ["C", "2i", 0.4699, 0.304, 0.6482], ["O", "2i", 0.005, 0.232, 0.904], ["O", "2i", 0.2129, 0.7821, 0.8911], ["O", "2i", 0.2519, 0.176, 0.5434]]}}, "measured": ["Measured at 120 K: a = 8.058 Å, b = 8.357 Å, c = 10.194 Å, α = 79.29°, β = 69.72° and γ = 82.95° (Ghosh et al., CrystEngComm, 2015; COD 7221818). The relaxed volume is 5.0% smaller. In the measured cell, the relaxed fractional coordinates put every atom but H within 0.19 Å of its measured place, and every H within 0.39 Å. A measured place of H is often rough, above all where it was found with X-rays, which hardly see H and put it too near the atom that it is bonded to."], "notes_on_the_results": {"notes": ["DFT reaches this structure both by itself and after a learned potential has taken the relaxation's first steps. No distortion of lower symmetry was looked for, except any that an order of spins or orbitals brings, so the crystal may be unstable against one.", "Its volume ends 5% smaller than in the measured structure from which it began. The calculation leaves out thermal and zero-point expansion.", "The strongest bonds, judged by their lengths, form separate CuC₂₆O₆N₆H₂₄ groups, and the shortest contact between those is H–O at 1.81 Å. Between atoms other than H it is N–O at 2.79 Å.", "The magnetic order is undecided, since the lowest states are too close to rank with confidence. The spins lie 7.9 Å or more apart and hardly couple, so they would be paramagnetic at all but the lowest temperatures.", "The band gap runs from the top of the valence bands at the zone-boundary point k = (0, 0.5, 0.5) in the majority spin to the bottom of the conduction bands at the zone-boundary point k = (0.5, 0, 0.5) in the other. The least direct gap within one spin lies at the zone-boundary point k = (0.5, 0, 0.5). Here k is in the reciprocal axes of the conventional cell."]}, "run_times": {"relaxation_and_ground_state": ["The learned potential PET-MAD, first guess at the structure, which DFT may not use (63 atoms): 75 s on 4 vCPUs (AMD EPYC).", "r²SCAN+rVV10 single point, 16 runs: from 7 s (63 atoms, 12 k-points, light settings) to 33 s (63 atoms, 18 k-points, spin-polarised) on 16 vCPUs (Intel Xeon), summing to 5.4 min.", "r²SCAN+rVV10 relaxation, 6 runs (spin-polarised): from 33 s (63 atoms, 12 k-points, 11 steps) to 2.8 min (63 atoms, 18 k-points, 18 steps) on 16 vCPUs, summing to 8.8 min.", "r²SCAN+rVV10 single point with band energies, 2 runs (63 atoms, 80 k-points, spin-polarised): 1.9 min (bands at 54 k-points) and 2.5 min (bands at 94 k-points) on 16 vCPUs (Intel Xeon).", "Together these used 5.1 vCPU-hours."]}}